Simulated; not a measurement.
{"formula": "K3CeCl6", "space_group": "R-3", "property": "effective masses", "method": {"name": "r²SCAN+U without spin–orbit coupling or phonons, as the bare bands' conductivity masses, averaged over each edge's carriers at 300 K", "program": "The DFT code and BoltzTraP2 26.3.1"}, "notes": ["A carrier's mass is the harmonic mean over directions.", "The distance to the next band is the least at one k-point, among the states within 0.1 eV of the edge.", "A density-of-states mass is that of one band with both spins which would hold as many carriers.", "The moments are held in their order, which a real crystal may have lost at 300 K. Another order, even of nearly the same energy, can halve or double a heavy mass.", "Values are capped at 50 mₑ. A heavier mass is only rough, and the interpolation's noise can make it far too light.", "These masses can depend strongly on the U, and with the same U two codes differed by a quarter in one of our tests. Real carriers in such a crystal may hop as small polarons, which are left out.", "Coordinates of k are in the reciprocal axes of the conventional cell.", "The remaining notes are on the crystal's structure and ground state.", "In our tests on UO₂, CeO₂ and CeF₃, the gap in r²SCAN+U was about 1 to 3 eV too narrow (against the measured gaps in Chen and Kaltsoyannis, J. Phys. Chem. C 126, 11426, 2022; Lukens et al., Chemical Science, 2023; and Itoh et al., Journal of Luminescence, 2009).", "r²SCAN+U can choose the wrong magnetic order, or give one to a crystal that really has none."], "caution": "Some of these results are doubtful; see the notes after them.", "structure": {"cell": {"a": 7.892, "c": 19.346}, "sites": [["K", "3a", 0, 0, 0], ["K", "6c", 0, 0, 0.2861], ["Ce", "3b", 0, 0, 0.5], ["Cl", "18f", 0.0325, 0.2939, 0.5867]], "relaxed_in": "r²SCAN+U (U = 1 eV on Ce)", "starting_structure": "a calculated one from the Open Quantum Materials Database"}, "values": {"electron_mass_mₑ": "over 50", "electron_masses_by_direction_mₑ": {"in the ab plane": "over 50", "along c": "over 50"}, "electron_density_of_states_mass_mₑ": 25, "effective_density_of_conduction_states_at_300_K_per_cm3": 3.1e+21, "conduction_bottom_at": "zone-boundary point k = (0, 0, 1.5)", "distance_to_the_next_conduction_band_of_its_spin_eV": 0.01, "distance_to_the_conduction_bottom_of_the_other_spin_eV": 0.85, "hole_mass_mₑ": "over 50", "hole_masses_by_direction_mₑ": {"in the ab plane": "over 50", "along c": "over 50"}, "hole_density_of_states_mass_mₑ": 23, "effective_density_of_valence_states_at_300_K_per_cm3": 2.7e+21, "valence_top_at": "zone-boundary point k = (0, 0, 1.5)", "distance_to_the_next_valence_band_of_its_spin_eV": 2.35, "distance_to_the_valence_top_of_the_other_spin_eV": 2.35}, "ground_state": {"method": "r²SCAN+U", "program": "dft", "energy_above_hull_meV_per_atom": 39, "magnetic_order": "ferromagnetic", "kind_of_order_is_decided_in_this_method": false}, "notes_on_the_results": {"notes": ["Electrons, whose edge lies at the zone-boundary point k = (0, 0, 1.5): 670 mₑ in the ab plane and 250 along c, with a harmonic mean of 430. Their density-of-states mass, that of one band with both spins which would hold as many carriers as all their valleys do, is 25.0 mₑ. At the edge's own wavevector, the next band of its spin lies 0.03 eV higher. Among the states within 0.1 eV of the edge, that vertical distance falls to about 0.01 eV. The other spin's edge lies about 0.85 eV higher.", "Holes, whose edge lies at the zone-boundary point k = (0, 0, 1.5): 43000 mₑ in the ab plane and over 100000 along c, with a harmonic mean of 63000. Their density-of-states mass, that of one band with both spins which would hold as many carriers as all their valleys do, is 22.8 mₑ. At the edge's own wavevector, the next band of its spin lies 2.35 eV lower. Among the states within 0.1 eV of the edge, that vertical distance is no smaller. The other spin's edge lies about 2.35 eV lower.", "The gap of these bands, 2.16 eV, is well under HSE06's, 4.87, so their edges may be other states than the real ones, or have other shapes.", "The conduction band may be cerium's 4f, which r²SCAN misplaces.", "The remaining notes are on the crystal's structure and ground state.", "Another structure of this formula, one built by analogy with a form of K₃DyCl₆, in space group P2_1/c, lies 13 meV per atom below the crystal.", "The magnetic order is undecided, since the lowest states are too close to rank with confidence. The spins lie 7.9 Å or more apart and hardly couple, so they would be paramagnetic at all but the lowest temperatures."], "on_the_method": {"known_error": "We have no test on magnets or on bands as narrow as its electrons' and holes', whose masses depend strongly on the functional and the U, and whose real carriers often hop as small polarons."}}, "run_times": {"this_property": ["r²SCAN+U single point with band energies, 5 runs (10 atoms, 128 k-points, spin-polarised): from 14 s (bands at 30 k-points) to 69 s (bands at 320 k-points) on 16 vCPUs, summing to 3.1 min.", "BoltzTraP2, band interpolation and Boltzmann transport (10 atoms, 4 bands, 30 irreducible k-points): 3 s on 4 vCPUs (AMD EPYC).", "Together these used 50 vCPU-minutes."]}}